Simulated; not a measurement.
{"formula": "Er5Tl3", "space_group": "P6_3/mcm", "property": "electric field gradients and quadrupole couplings", "method": {"name": "r²SCAN", "program": "our DFT code", "known_error": "In our tests on 74 crystals, 83 quadrupole couplings of various elements lay typically 10% from the measured ones, and within 25% four times in five, though small ones can be far off."}, "notes": ["The gradients are for atoms at rest. Vzz is the tensor's principal value of largest size. A site's number counts its element's sites in the structure's order.", "Spin–orbit coupling is left out, which can move the gradients at and beside Tl. In our tests it moved some heavy elements' by next to nothing, and Bi's in Bi₂Se₃ by over half.", "We haven't compared a gradient at Tl with measurement, so the known error doesn't cover it.", "In our tests on five metals of lanthanides with 4f in the core, each relaxed in both codes, our DFT code's and VASP's gradients at atoms other than the lanthanide and Pt differed by up to a quarter, and small ones and their asymmetries by more.", "The remaining notes are on the crystal's structure and ground state.", "Er is calculated as trivalent, with its 4f electrons held in the core, so their moment and levels are left out. Its PAW file is pslibrary's, regenerated with an added f projector that was set by agreement with VASP.", "The ground state's values with spin–orbit coupling are our DFT code's without it, plus the changes that VASP finds in r²SCAN, since our DFT code can't add it with our PAW files that hold 4f electrons in the core."], "values": {"sites": {"Er1": {"Vzz_1e21_V_per_m2": null}, "Er2": {"Vzz_1e21_V_per_m2": null}, "Tl": {"Vzz_1e21_V_per_m2": 39.9, "asymmetry": 0.14, "Vzz_axis": "along c"}}}, "structure": {"cell": {"a": 8.875, "c": 6.553}, "sites": [["Er", "4d", "1/3", "2/3", 0], ["Er", "6g", 0.2365, 0, 0.25], ["Tl", "6g", 0.5981, 0, 0.25]], "relaxed_in": "r²SCAN", "starting_structure": "a calculated one from the Materials Project"}, "ground_state": {"method": "r²SCAN", "program": "our DFT code", "energy_above_hull_meV_per_atom": 6, "magnetic_order_without_4f_moments": "none"}, "notes_on_the_results": {"notes": ["In 10²¹ V/m², Vzz comes out as −5.52 (asymmetry 0.00) at Er1 and −12.1 (asymmetry 0.24) at Er2. That isn't given as a value, since the 4f electrons are frozen as a round shell, which leaves out their own gradient.", "By Löwdin's projections, Tl's p orbital along the axis of Vzz holds 0.76 electrons, and the two across it 0.98 each on average. These counts move charge from anions to cations, so they compare only between sites with like neighbours, and to about 0.03 electron. In our tests such counts followed large changes of a gradient, but not always those of about 10%.", "The remaining notes are on the crystal's structure and ground state.", "An estimate puts this formula's other structure higher. It rests on a stored DFT result in our DFT code's r²SCAN+rVV10, shifted by a fit to the scale of our DFT code's r²SCAN. Only the shift depends on a structure that a learned potential relaxed."]}, "run_times": {"this_property": ["Our DFT code, r²SCAN single point with electric field gradients, 2 runs (16 atoms): 13 s (288 k-points) and 16 s (490 k-points) on 16 vCPUs.", "Our DFT code, r²SCAN single point (16 atoms, 288 k-points): 21 s on 16 vCPUs (AMD EPYC).", "Together these used 13 vCPU-minutes."]}}